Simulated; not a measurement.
{"material": "amorphous MgO on InAlAs₂", "family": "amorphous insulators on silicon, germanium and other cubic channels", "design": {"channel": "InAlAs2", "host": "Mg", "guest": null, "share": 0.4, "nitrogen": 0}, "what": "one periodic stack of amorphous MgO and InAlAs₂(001), with two interfaces", "formula": "Al24In24Mg91As40O103", "method": "A stack is periodic, with two abrupt interfaces on InAlAs₂(001), and has no native oxide, interlayer, hydrogen or fixed charge. Both of the channel's faces end in Al and In. The insulator has just enough extra anions to take the electrons of the faces' cut bonds. The channel is an unstrained, ordered cell of eight atoms, and not a random alloy. The insulator was melted and quenched between the faces by the learned potential PET-MAD, with every mass set to 25 u, under restraints that keep the channel whole, its back bonds free of anions, the anions apart and the film unpolarised. Then r²SCAN relaxed it for up to about eight steps at one k-point, with the channel's inner planes held, and lined up the two sides by the potentials at their atoms. The insulator's edges are medians over 6 cells of the glass alone, which PET-MAD quenched and r²SCAN relaxed. They are from PBE0 with 1/ε∞ of exact exchange, in one snapshot of PET-MAD's zero-point and 300 K vibrations. The channel's edges are HSE06's at r²SCAN's lattice, with the valence edge raised as spin–orbit coupling raises r²SCAN's. The code is our DFT code, but for the channel's lattice and spin–orbit shift and the glass's ε∞, which are VASP's.", "check_against_measurements": {"summary": "This method failed its check, against internal photoemission from one group on 12 channels and photoemission from seven groups on silicon. Between channels, a change in the insulator's conduction edge over the channel's valence edge was 0.68 eV off (root mean square), where 0.5 was allowed and predicting no change gives 0.70. A change of insulator was 0.69 eV off for electrons, against 0.64, and 0.87 for holes, against 0.92. Without silica, both were about twice as far off as predicting no change. Against internal photoemission, the conduction edges of insulators other than silica lay 0.5 eV too low on silicon, on average, and 0.5 eV too high on germanium. Barriers for holes were 0.7 eV too high on average, and Al₂O₃'s and HfO₂'s on silicon 0.9 to 2.3 eV too high. Nine of the alloy channels weren't compared, SiGe among them. The channel's gap, which the barrier for electrons subtracts, is unchecked, as are the density, the permittivity and the bonds.", "properties": {}}, "caveats": ["The potential feels no long-range field, and it sets where the ions near the interface end up, and so the interface's dipole. Melting eight pairs again in r²SCAN moved their mean barriers by up to 0.7 eV, and the standard errors leave that out.", "A stack has a gap if r²SCAN gives it over 0.3 eV at its one k-point. The others are averaged in, and the mean is unsound if they are the majority.", "By our own rule, a cell is partly crystallised if its cations' strongest Bragg peak is over half a perfect crystal's. Glassy ones have 0.15 to 0.4 of it, and some lie between.", "The hybrid's gaps of these glasses can miss those of real films by about 2 eV either way. Silica's is 9.9 eV against a measured 8.9 (Afanas'ev and Stesmans, 2000)."], "this_stack": {"electron_barrier_ev": 1.1, "hole_barrier_ev": 3.199, "r2scan_gap_at_one_k_point_ev": 1.744}, "mean_of_all_stacks": {"electron_barrier_ev": 1.332, "hole_barrier_ev": 2.968, "percent_with_a_gap": 100.0}, "partly_crystallised": false, "strongest_bragg_peak_of_the_cations": 0.296, "mean_atom_of_the_channel_faces": {"bonds_to_insulator_anions": 2.125, "bonds_to_insulator_cations": 0.562, "bonds_along_the_face": 0.0, "share_with_under_four_bonds": 0.0}, "largest_force_left_ev_angstrom": 0.148, "quench_ps": 14.4, "structure_from_learned_potential": {"lattice_angstrom": [[11.771, 0.0, 0.0], [0.0, 11.771, 0.0], [0.0, 0.0, 33.078]], "sites_fractional": [["Al", 0.0068, 0.0309, 0.4486], ["In", 0.234, 0.2283, 0.4395], ["Al", 0.9972, 0.523, 0.4427], ["In", 0.2092, 0.7337, 0.4516], ["Al", 0.4996, 0.9845, 0.4686], ["In", 0.7783, 0.3103, 0.4435], ["Al", 0.534, 0.5215, 0.4385], ["In", 0.7313, 0.7457, 0.4224], ["As", 0.1176, 0.385, 0.4019], ["As", 0.3968, 0.1141, 0.406], ["As", 0.0961, 0.875, 0.4031], ["As", 0.3793, 0.6379, 0.4045], ["As", 0.6131, 0.3739, 0.3967], ["As", 0.8844, 0.1439, 0.4036], ["As", 0.5985, 0.8996, 0.3992], ["As", 0.8885, 0.6255, 0.3915], ["Al", 0.0045, 0.2574, 0.3564], ["In", 0.2512, 0.9988, 0.3592], ["Al", 0.0032, 0.7547, 0.3529], ["In", 0.2556, 0.5047, 0.3569], ["Al", 0.4933, 0.2403, 0.3563], ["In", 0.7532, 0.0071, 0.3569], ["Al", 0.4973, 0.7583, 0.3568], ["In", 0.7483, 0.4973, 0.352], ["As", 0.1142, 0.125, 0.3114], ["As", 0.3858, 0.375, 0.3114], ["As", 0.1142, 0.625, 0.3114], ["As", 0.3858, 0.875, 0.3114], ["As", 0.6142, 0.125, 0.3114], ["As", 0.8858, 0.375, 0.3114], ["As", 0.6142, 0.625, 0.3114], ["As", 0.8858, 0.875, 0.3114], ["Al", 0.0, 0.0, 0.2669], ["In", 0.25, 0.25, 0.2669], ["Al", 0.0, 0.5, 0.2669], ["In", 0.25, 0.75, 0.2669], ["Al", 0.5, 0.0, 0.2669], ["In", 0.75, 0.25, 0.2669], ["Al", 0.5, 0.5, 0.2669], ["In", 0.75, 0.75, 0.2669], ["As", 0.1142, 0.375, 0.2224], ["As", 0.3858, 0.125, 0.2224], ["As", 0.1142, 0.875, 0.2224], ["As", 0.3858, 0.625, 0.2224], ["As", 0.6142, 0.375, 0.2224], ["As", 0.8858, 0.125, 0.2224], ["As", 0.6142, 0.875, 0.2224], ["As", 0.8858, 0.625, 0.2224], ["Al", 0.0, 0.25, 0.1779], ["In", 0.25, 0.0, 0.1779], ["Al", 0.0, 0.75, 0.1779], ["In", 0.25, 0.5, 0.1779], ["Al", 0.5, 0.25, 0.1779], ["In", 0.75, 0.0, 0.1779], ["Al", 0.5, 0.75, 0.1779], ["In", 0.75, 0.5, 0.1779], ["As", 0.1142, 0.125, 0.1334], ["As", 0.3858, 0.375, 0.1334], ["As", 0.1142, 0.625, 0.1334], ["As", 0.3858, 0.875, 0.1334], ["As", 0.6142, 0.125, 0.1334], ["As", 0.8858, 0.375, 0.1334], ["As", 0.6142, 0.625, 0.1334], ["As", 0.8858, 0.875, 0.1334], ["Al", 0.9969, 0.0047, 0.0898], ["In", 0.2584, 0.2425, 0.0875], ["Al", 0.0015, 0.5003, 0.089], ["In", 0.2535, 0.7492, 0.0872], ["Al", 0.5063, 0.999, 0.0865], ["In", 0.7563, 0.2457, 0.0881], ["Al", 0.4949, 0.5086, 0.0905], ["In", 0.7421, 0.7608, 0.0881], ["As", 0.1181, 0.3731, 0.0442], ["As", 0.4031, 0.1299, 0.0396], ["As", 0.1175, 0.8876, 0.0466], ["As", 0.3939, 0.6292, 0.0389], ["As", 0.6225, 0.3924, 0.0512], ["As", 0.8997, 0.1296, 0.0392], ["As", 0.6082, 0.8739, 0.039], ["As", 0.8969, 0.6403, 0.047], ["Al", 0.0489, 0.231, 0.9946], ["In", 0.24, 0.0147, 0.9993], ["Al", 0.9879, 0.7855, 0.0019], ["In", 0.2718, 0.478, 0.001], ["Al", 0.5161, 0.2933, 0.0001], ["In", 0.7667, 0.9864, 0.0006], ["Al", 0.4982, 0.675, 0.9717], ["In", 0.7434, 0.5328, 0.008], ["Mg", 0.2052, 0.6987, 0.9446], ["O", 0.8975, 0.0297, 0.6868], ["O", 0.1035, 0.1111, 0.7833], ["Mg", 0.9353, 0.3608, 0.7422], ["O", 0.1379, 0.4444, 0.7471], ["O", 0.9404, 0.2957, 0.6381], ["O", 0.4788, 0.4915, 0.4855], ["Mg", 0.4258, 0.0838, 0.873], ["O", 0.2565, 0.7583, 0.6064], ["O", 0.499, 0.6927, 0.8469], ["O", 0.0553, 0.6312, 0.4743], ["O", 0.3833, 0.538, 0.6046], ["O", 0.9091, 0.3022, 0.7982], ["Mg", 0.3581, 0.844, 0.5258], ["Mg", 0.9591, 0.205, 0.9006], ["Mg", 0.5523, 0.0354, 0.7612], ["O", 0.6313, 0.2636, 0.9683], ["Mg", 0.7288, 0.6577, 0.5062], ["O", 0.3207, 0.7419, 0.7704], ["O", 0.294, 0.2122, 0.5835], ["O", 0.9888, 0.3881, 0.5559], ["Mg", 0.5167, 0.9937, 0.6772], ["Mg", 0.6517, 0.729, 0.7592], ["O", 0.4255, 0.9142, 0.8789], ["O", 0.5055, 0.2884, 0.7355], ["O", 0.7203, 0.9163, 0.5585], ["O", 0.9733, 0.5557, 0.8162], ["Mg", 0.6663, 0.1879, 0.5272], ["O", 0.8867, 0.5228, 0.7411], ["O", 0.4138, 0.991, 0.727], ["O", 0.0611, 0.1664, 0.5554], ["O", 0.6488, 0.9511, 0.6421], ["O", 0.4989, 0.3162, 0.5425], ["O", 0.768, 0.7716, 0.7069], ["O", 0.785, 0.7509, 0.7947], ["Mg", 0.1109, 0.7803, 0.7009], ["Mg", 0.9968, 0.4657, 0.9488], ["Mg", 0.3757, 0.2029, 0.7618], ["O", 0.1701, 0.5252, 0.9517], ["Mg", 0.1715, 0.0991, 0.5923], ["Mg", 0.893, 0.7956, 0.7525], ["Mg", 0.1797, 0.8343, 0.7706], ["O", 0.7065, 0.2299, 0.6443], ["Mg", 0.4024, 0.6099, 0.7357], ["Mg", 0.2546, 0.5917, 0.5663], ["Mg", 0.3599, 0.6443, 0.8177], ["O", 0.2189, 0.5642, 0.8367], ["Mg", 0.9332, 0.2483, 0.582], ["Mg", 0.3041, 0.3808, 0.6041], ["Mg", 0.7915, 0.3089, 0.9523], ["Mg", 0.3484, 0.651, 0.6478], ["Mg", 0.1182, 0.6947, 0.629], ["O", 0.4012, 0.3573, 0.9733], ["Mg", 0.6282, 0.6852, 0.6771], ["O", 0.4337, 0.1011, 0.8051], ["Mg", 0.541, 0.4165, 0.7732], ["O", 0.2385, 0.9695, 0.5639], ["Mg", 0.3097, 0.2315, 0.9425], ["Mg", 0.9969, 0.6, 0.5423], ["O", 0.0175, 0.4871, 0.8917], ["Mg", 0.9865, 0.4022, 0.8397], ["Mg", 0.188, 0.4842, 0.8924], ["O", 0.5588, 0.1252, 0.5786], ["O", 0.9244, 0.062, 0.8628], ["Mg", 0.436, 0.4496, 0.9206], ["Mg", 0.9264, 0.6039, 0.8697], ["Mg", 0.3399, 0.9017, 0.606], ["O", 0.5832, 0.1622, 0.8768], ["O", 0.6903, 0.1029, 0.7952], ["O", 0.3795, 0.0189, 0.6455], ["Mg", 0.414, 0.1559, 0.617], ["Mg", 0.523, 0.4947, 0.6378], ["Mg", 0.7507, 0.9491, 0.6895], ["Mg", 0.5972, 0.4491, 0.5325], ["O", 0.4089, 0.5126, 0.7843], ["O", 0.7719, 0.3086, 0.7241], ["O", 0.6578, 0.4393, 0.5949], ["O", 0.4261, 0.1075, 0.9357], ["Mg", 0.7569, 0.2538, 0.7829], ["Mg", 0.7355, 0.4818, 0.7243], ["O", 0.0966, 0.5867, 0.5881], ["O", 0.2656, 0.2852, 0.7986], ["Mg", 0.4938, 0.6717, 0.4955], ["O", 0.72, 0.3326, 0.5042], ["Mg", 0.2028, 0.4913, 0.6916], ["Mg", 0.7459, 0.9449, 0.7994], ["Mg", 0.5683, 0.1845, 0.8204], ["O", 0.2763, 0.2161, 0.7129], ["Mg", 0.0216, 0.451, 0.614], ["O", 0.6998, 0.0137, 0.9391], ["O", 0.9855, 0.9516, 0.589], ["Mg", 0.4136, 0.7381, 0.8969], ["O", 0.6234, 0.6005, 0.9695], ["Mg", 0.7576, 0.9378, 0.4999], ["Mg", 0.5402, 0.8594, 0.8393], ["Mg", 0.927, 0.7988, 0.9253], ["O", 0.7937, 0.2425, 0.8977], ["O", 0.2998, 0.3536, 0.8973], ["O", 0.6015, 0.6271, 0.5426], ["Mg", 0.4388, 0.8406, 0.7486], ["O", 0.6248, 0.0455, 0.4933], ["O", 0.3575, 0.6764, 0.5298], ["Mg", 0.8154, 0.5764, 0.7959], ["Mg", 0.0108, 0.967, 0.6477], ["O", 0.8782, 0.5332, 0.6326], ["O", 0.0505, 0.735, 0.7536], ["Mg", 0.3922, 0.3329, 0.6924], ["Mg", 0.8684, 0.1983, 0.6805], ["O", 0.5837, 0.4641, 0.8916], ["O", 0.967, 0.2877, 0.9553], ["O", 0.1312, 0.0946, 0.4643], ["Mg", 0.1457, 0.3063, 0.5391], ["O", 0.6975, 0.9062, 0.8595], ["Mg", 0.6024, 0.5542, 0.8398], ["O", 0.2454, 0.4341, 0.5502], ["Mg", 0.6347, 0.2278, 0.7], ["O", 0.9295, 0.9769, 0.4906], ["Mg", 0.0357, 0.5728, 0.7626], ["Mg", 0.2304, 0.0481, 0.8133], ["Mg", 0.967, 0.7954, 0.4873], ["Mg", 0.671, 0.8552, 0.9225], ["Mg", 0.6263, 0.8252, 0.6042], ["O", 0.658, 0.5141, 0.6752], ["O", 0.2784, 0.2647, 0.4984], ["Mg", 0.226, 0.02, 0.505], ["O", 0.2698, 0.905, 0.9502], ["O", 0.6371, 0.0635, 0.7115], ["Mg", 0.3929, 0.1877, 0.5343], ["O", 0.5195, 0.8023, 0.943], ["Mg", 0.249, 0.9198, 0.8869], ["O", 0.152, 0.9335, 0.7213], ["O", 0.7783, 0.7321, 0.9139], ["O", 0.8074, 0.1499, 0.5616], ["O", 0.0131, 0.2303, 0.7169], ["Mg", 0.4679, 0.6733, 0.5766], ["Mg", 0.5566, 0.9768, 0.5465], ["O", 0.2586, 0.0911, 0.8687], ["O", 0.0473, 0.7294, 0.9581], ["Mg", 0.7543, 0.0726, 0.88], ["O", 0.8215, 0.4752, 0.9529], ["O", 0.1705, 0.1682, 0.9731], ["Mg", 0.0115, 0.0408, 0.7372], ["O", 0.8874, 0.8725, 0.9778], ["O", 0.7656, 0.7351, 0.6145], ["O", 0.0639, 0.2675, 0.8607], ["Mg", 0.5846, 0.2903, 0.599], ["Mg", 0.7103, 0.5707, 0.918], ["Mg", 0.8609, 0.4132, 0.5202], ["Mg", 0.2551, 0.4491, 0.7931], ["O", 0.398, 0.0364, 0.506], ["O", 0.4572, 0.3115, 0.6383], ["O", 0.1341, 0.0862, 0.6498], ["O", 0.6319, 0.3356, 0.8148], ["O", 0.3758, 0.5022, 0.6913], ["Mg", 0.5888, 0.1381, 0.9351], ["O", 0.6324, 0.6242, 0.4559], ["O", 0.9051, 0.4259, 0.4639], ["Mg", 0.9887, 0.925, 0.8329], ["Mg", 0.3664, 0.4034, 0.5134], ["O", 0.1697, 0.39, 0.6455], ["Mg", 0.8642, 0.8337, 0.5798], ["O", 0.1597, 0.891, 0.8265], ["Mg", 0.2648, 0.0446, 0.6923], ["O", 0.9677, 0.7731, 0.8655], ["O", 0.8001, 0.7869, 0.48], ["O", 0.5209, 0.719, 0.7214], ["O", 0.2003, 0.6545, 0.6796], ["O", 0.8331, 0.5675, 0.5366], ["O", 0.9822, 0.7654, 0.544], ["Mg", 0.8678, 0.6883, 0.6586], ["O", 0.0042, 0.7906, 0.6565], ["O", 0.4886, 0.8421, 0.4854], ["Mg", 0.0988, 0.2469, 0.6646], ["Mg", 0.6592, 0.3219, 0.8748], ["Mg", 0.9431, 0.0543, 0.545], ["Mg", 0.9883, 0.1682, 0.8203], ["O", 0.7637, 0.5835, 0.8552], ["O", 0.4741, 0.8562, 0.5738], ["Mg", 0.7542, 0.582, 0.5893], ["Mg", 0.774, 0.4003, 0.6408], ["O", 0.6551, 0.5487, 0.7738], ["Mg", 0.1513, 0.2548, 0.7526], ["O", 0.3952, 0.612, 0.9385], ["Mg", 0.4285, 0.9415, 0.9417], ["O", 0.5203, 0.6939, 0.6335], ["O", 0.5808, 0.8787, 0.7818], ["Mg", 0.1164, 0.8541, 0.5598], ["Mg", 0.7813, 0.7588, 0.8544], ["O", 0.909, 0.9484, 0.7785], ["Mg", 0.1312, 0.7168, 0.8485], ["Mg", 0.2275, 0.2532, 0.8564], ["O", 0.2444, 0.7481, 0.8896], ["Mg", 0.707, 0.0793, 0.6065], ["O", 0.1959, 0.8492, 0.5]]}, "structure_after_r2scan": {"lattice_angstrom": [[11.771, 0.0, 0.0], [0.0, 11.771, 0.0], [0.0, 0.0, 33.078]], "sites_fractional": [["Al", 0.0032, 0.0156, 0.4494], ["In", 0.2282, 0.2142, 0.4409], ["Al", 0.993, 0.51, 0.4432], ["In", 0.205, 0.7184, 0.4535], ["Al", 0.4979, 0.9647, 0.4699], ["In", 0.7739, 0.2972, 0.4441], ["Al", 0.5282, 0.508, 0.4394], ["In", 0.724, 0.7324, 0.4253], ["As", 0.1161, 0.3752, 0.4029], ["As", 0.3944, 0.1092, 0.4059], ["As", 0.0974, 0.8646, 0.4038], ["As", 0.3768, 0.6311, 0.4056], ["As", 0.6114, 0.3648, 0.397], ["As", 0.8831, 0.135, 0.4044], ["As", 0.5967, 0.8901, 0.4007], ["As", 0.8856, 0.6203, 0.393], ["Al", 0.0008, 0.2528, 0.3568], ["In", 0.2485, 0.995, 0.3596], ["Al", 0.9989, 0.7506, 0.3536], ["In", 0.2519, 0.4997, 0.3575], ["Al", 0.4897, 0.2369, 0.3561], ["In", 0.7489, 0.002, 0.3579], ["Al", 0.494, 0.7536, 0.3573], ["In", 0.7446, 0.4928, 0.3529], ["As", 0.1142, 0.125, 0.3114], ["As", 0.3858, 0.375, 0.3114], ["As", 0.1142, 0.625, 0.3114], ["As", 0.3858, 0.875, 0.3114], ["As", 0.6142, 0.125, 0.3114], ["As", 0.8858, 0.375, 0.3114], ["As", 0.6142, 0.625, 0.3114], ["As", 0.8858, 0.875, 0.3114], ["Al", 0.0, 0.0, 0.2669], ["In", 0.25, 0.25, 0.2669], ["Al", 0.0, 0.5, 0.2669], ["In", 0.25, 0.75, 0.2669], ["Al", 0.5, 0.0, 0.2669], ["In", 0.75, 0.25, 0.2669], ["Al", 0.5, 0.5, 0.2669], ["In", 0.75, 0.75, 0.2669], ["As", 0.1142, 0.375, 0.2224], ["As", 0.3858, 0.125, 0.2224], ["As", 0.1142, 0.875, 0.2224], ["As", 0.3858, 0.625, 0.2224], ["As", 0.6142, 0.375, 0.2224], ["As", 0.8858, 0.125, 0.2224], ["As", 0.6142, 0.875, 0.2224], ["As", 0.8858, 0.625, 0.2224], ["Al", 0.0, 0.25, 0.1779], ["In", 0.25, 0.0, 0.1779], ["Al", 0.0, 0.75, 0.1779], ["In", 0.25, 0.5, 0.1779], ["Al", 0.5, 0.25, 0.1779], ["In", 0.75, 0.0, 0.1779], ["Al", 0.5, 0.75, 0.1779], ["In", 0.75, 0.5, 0.1779], ["As", 0.1142, 0.125, 0.1334], ["As", 0.3858, 0.375, 0.1334], ["As", 0.1142, 0.625, 0.1334], ["As", 0.3858, 0.875, 0.1334], ["As", 0.6142, 0.125, 0.1334], ["As", 0.8858, 0.375, 0.1334], ["As", 0.6142, 0.625, 0.1334], ["As", 0.8858, 0.875, 0.1334], ["Al", 0.9981, 0.0018, 0.0896], ["In", 0.2583, 0.241, 0.0878], ["Al", 0.0028, 0.4976, 0.0888], ["In", 0.2548, 0.7469, 0.0878], ["Al", 0.5076, 0.9966, 0.0868], ["In", 0.7582, 0.2427, 0.0888], ["Al", 0.4967, 0.5056, 0.09], ["In", 0.743, 0.7581, 0.0887], ["As", 0.1136, 0.3648, 0.0439], ["As", 0.3993, 0.123, 0.0403], ["As", 0.1156, 0.8794, 0.0472], ["As", 0.3911, 0.6233, 0.0392], ["As", 0.6212, 0.3835, 0.0517], ["As", 0.8949, 0.1227, 0.0395], ["As", 0.6056, 0.8671, 0.04], ["As", 0.8946, 0.6348, 0.0475], ["Al", 0.0457, 0.2183, 0.9956], ["In", 0.2388, 0.0021, 0.9992], ["Al", 0.9861, 0.777, 0.0025], ["In", 0.2712, 0.4674, 0.0014], ["Al", 0.5139, 0.2807, 0.0014], ["In", 0.7647, 0.976, 0.0006], ["Al", 0.493, 0.6552, 0.9722], ["In", 0.743, 0.5225, 0.0087], ["Mg", 0.1986, 0.6815, 0.9456], ["O", 0.8912, 0.0078, 0.688], ["O", 0.0975, 0.0892, 0.7849], ["Mg", 0.9288, 0.3383, 0.7437], ["O", 0.1324, 0.422, 0.7488], ["O", 0.9342, 0.2739, 0.6393], ["O", 0.4734, 0.4735, 0.4862], ["Mg", 0.4188, 0.0627, 0.8747], ["O", 0.2513, 0.7385, 0.6089], ["O", 0.4944, 0.6707, 0.8488], ["O", 0.0533, 0.6164, 0.4751], ["O", 0.3768, 0.5172, 0.6063], ["O", 0.9031, 0.2805, 0.7997], ["Mg", 0.3535, 0.8275, 0.5268], ["Mg", 0.953, 0.1845, 0.9023], ["Mg", 0.5449, 0.0127, 0.7629], ["O", 0.6265, 0.2464, 0.9691], ["Mg", 0.7228, 0.6394, 0.5086], ["O", 0.3138, 0.7188, 0.7729], ["O", 0.2904, 0.191, 0.5849], ["O", 0.9842, 0.3679, 0.5568], ["Mg", 0.511, 0.9693, 0.6791], ["Mg", 0.6452, 0.7067, 0.7612], ["O", 0.4206, 0.8934, 0.8803], ["O", 0.5001, 0.2673, 0.7371], ["O", 0.7167, 0.8964, 0.5604], ["O", 0.9666, 0.5329, 0.8176], ["Mg", 0.6613, 0.1696, 0.5278], ["O", 0.8805, 0.5008, 0.7424], ["O", 0.4074, 0.9655, 0.7283], ["O", 0.0568, 0.1455, 0.557], ["O", 0.6433, 0.929, 0.6436], ["O", 0.4964, 0.2959, 0.5433], ["O", 0.7605, 0.75, 0.7087], ["O", 0.7786, 0.7289, 0.7965], ["Mg", 0.1034, 0.7578, 0.7028], ["Mg", 0.9934, 0.4464, 0.9503], ["Mg", 0.3696, 0.1839, 0.7639], ["O", 0.1652, 0.5088, 0.9526], ["Mg", 0.1676, 0.0787, 0.5941], ["Mg", 0.8865, 0.7742, 0.7545], ["Mg", 0.1732, 0.8122, 0.7723], ["O", 0.7001, 0.208, 0.6459], ["Mg", 0.3957, 0.5862, 0.7378], ["Mg", 0.2484, 0.57, 0.5677], ["Mg", 0.3543, 0.6216, 0.82], ["O", 0.2131, 0.5418, 0.8387], ["Mg", 0.928, 0.2284, 0.5829], ["Mg", 0.2986, 0.3593, 0.6055], ["Mg", 0.7869, 0.2924, 0.9536], ["Mg", 0.3419, 0.6289, 0.6499], ["Mg", 0.1121, 0.6738, 0.6306], ["O", 0.3982, 0.3442, 0.9749], ["Mg", 0.6201, 0.663, 0.6793], ["O", 0.4276, 0.0792, 0.8062], ["Mg", 0.5351, 0.3949, 0.7749], ["O", 0.2351, 0.9496, 0.5654], ["Mg", 0.307, 0.2165, 0.9451], ["Mg", 0.9913, 0.5801, 0.5444], ["O", 0.0131, 0.4658, 0.8932], ["Mg", 0.981, 0.38, 0.8414], ["Mg", 0.183, 0.4631, 0.8939], ["O", 0.5523, 0.104, 0.5801], ["O", 0.9182, 0.0397, 0.8646], ["Mg", 0.4318, 0.4313, 0.9218], ["Mg", 0.9213, 0.582, 0.8712], ["Mg", 0.3359, 0.881, 0.6075], ["O", 0.5764, 0.1412, 0.8784], ["O", 0.6846, 0.0814, 0.7972], ["O", 0.3748, 0.9975, 0.6471], ["Mg", 0.4098, 0.1343, 0.6187], ["Mg", 0.5172, 0.473, 0.6392], ["Mg", 0.7449, 0.9271, 0.691], ["Mg", 0.5938, 0.4291, 0.5337], ["O", 0.4032, 0.4897, 0.7865], ["O", 0.7653, 0.2863, 0.7258], ["O", 0.6537, 0.4174, 0.5963], ["O", 0.4193, 0.0886, 0.9376], ["Mg", 0.7505, 0.2328, 0.7847], ["Mg", 0.7291, 0.4599, 0.7259], ["O", 0.0914, 0.5652, 0.5899], ["O", 0.2592, 0.2631, 0.8005], ["Mg", 0.4879, 0.6538, 0.4975], ["O", 0.7166, 0.3146, 0.505], ["Mg", 0.1966, 0.4681, 0.6933], ["Mg", 0.7397, 0.9231, 0.8012], ["Mg", 0.5621, 0.1625, 0.8221], ["O", 0.271, 0.1939, 0.7149], ["Mg", 0.0162, 0.4295, 0.6156], ["O", 0.6943, 0.9959, 0.9399], ["O", 0.9805, 0.931, 0.5906], ["Mg", 0.4077, 0.7185, 0.8983], ["O", 0.6183, 0.5817, 0.9705], ["Mg", 0.7545, 0.9206, 0.5018], ["Mg", 0.5353, 0.8375, 0.8411], ["Mg", 0.9207, 0.7805, 0.9265], ["O", 0.7884, 0.223, 0.8992], ["O", 0.2954, 0.3328, 0.899], ["O", 0.5945, 0.607, 0.5446], ["Mg", 0.4322, 0.8168, 0.7508], ["O", 0.6214, 0.0259, 0.4951], ["O", 0.3494, 0.6588, 0.531], ["Mg", 0.8095, 0.5549, 0.7975], ["Mg", 0.0052, 0.946, 0.6492], ["O", 0.8729, 0.5115, 0.6344], ["O", 0.0434, 0.7129, 0.7555], ["Mg", 0.3865, 0.3109, 0.6941], ["Mg", 0.8622, 0.1762, 0.6819], ["O", 0.579, 0.4429, 0.8933], ["O", 0.9627, 0.2704, 0.956], ["O", 0.1265, 0.0809, 0.4654], ["Mg", 0.1414, 0.2852, 0.5401], ["O", 0.6913, 0.8851, 0.8612], ["Mg", 0.5973, 0.5318, 0.8415], ["O", 0.2412, 0.4128, 0.5513], ["Mg", 0.629, 0.2048, 0.7016], ["O", 0.9257, 0.9603, 0.4913], ["Mg", 0.0292, 0.5503, 0.7641], ["Mg", 0.2256, 0.0264, 0.8141], ["Mg", 0.9618, 0.7751, 0.4886], ["Mg", 0.6654, 0.8367, 0.9246], ["Mg", 0.6216, 0.8033, 0.6058], ["O", 0.6519, 0.4927, 0.6767], ["O", 0.2748, 0.2432, 0.4999], ["Mg", 0.2213, 0.0048, 0.5061], ["O", 0.2636, 0.887, 0.9512], ["O", 0.6303, 0.0411, 0.7134], ["Mg", 0.3904, 0.1665, 0.5358], ["O", 0.5138, 0.7833, 0.9447], ["Mg", 0.2426, 0.8993, 0.8879], ["O", 0.1455, 0.9106, 0.7229], ["O", 0.7721, 0.7137, 0.9162], ["O", 0.8019, 0.1305, 0.5628], ["O", 0.0067, 0.208, 0.7184], ["Mg", 0.4601, 0.6539, 0.5785], ["Mg", 0.553, 0.9558, 0.5479], ["O", 0.2521, 0.0683, 0.8697], ["O", 0.0431, 0.716, 0.9592], ["Mg", 0.7475, 0.0523, 0.8814], ["O", 0.8185, 0.4585, 0.9546], ["O", 0.1671, 0.1547, 0.9744], ["Mg", 0.0061, 0.0193, 0.7388], ["O", 0.8876, 0.865, 0.9779], ["O", 0.7613, 0.7136, 0.6157], ["O", 0.0578, 0.2455, 0.8622], ["Mg", 0.5805, 0.2689, 0.6006], ["Mg", 0.7053, 0.5511, 0.9194], ["Mg", 0.8574, 0.395, 0.5207], ["Mg", 0.2487, 0.4268, 0.795], ["O", 0.3938, 0.0162, 0.5065], ["O", 0.4524, 0.2902, 0.6399], ["O", 0.129, 0.0642, 0.6515], ["O", 0.6251, 0.3141, 0.8166], ["O", 0.3692, 0.4799, 0.6931], ["Mg", 0.5821, 0.1192, 0.937], ["O", 0.6277, 0.6088, 0.4577], ["O", 0.8999, 0.4133, 0.4643], ["Mg", 0.9831, 0.9036, 0.8345], ["Mg", 0.3633, 0.3822, 0.5145], ["O", 0.1639, 0.3676, 0.647], ["Mg", 0.8601, 0.813, 0.5815], ["O", 0.1533, 0.8695, 0.8279], ["Mg", 0.2594, 0.022, 0.694], ["O", 0.9619, 0.7514, 0.867], ["O", 0.7945, 0.7688, 0.4825], ["O", 0.5141, 0.6949, 0.7238], ["O", 0.1924, 0.6313, 0.6814], ["O", 0.8275, 0.5477, 0.5384], ["O", 0.9781, 0.7454, 0.5453], ["Mg", 0.8606, 0.667, 0.6604], ["O", 0.9973, 0.7689, 0.6581], ["O", 0.4859, 0.823, 0.4871], ["Mg", 0.0921, 0.2245, 0.6662], ["Mg", 0.6529, 0.3006, 0.8767], ["Mg", 0.9383, 0.0342, 0.5466], ["Mg", 0.9824, 0.146, 0.8219], ["O", 0.7577, 0.5631, 0.8572], ["O", 0.4695, 0.8356, 0.5751], ["Mg", 0.7495, 0.5602, 0.5914], ["Mg", 0.7687, 0.3783, 0.6425], ["O", 0.6496, 0.5262, 0.7755], ["Mg", 0.1448, 0.2328, 0.7543], ["O", 0.3906, 0.5918, 0.9393], ["Mg", 0.4225, 0.9221, 0.9428], ["O", 0.5139, 0.6737, 0.6353], ["O", 0.5743, 0.8562, 0.7837], ["Mg", 0.1129, 0.8344, 0.561], ["Mg", 0.7756, 0.7379, 0.8563], ["O", 0.9031, 0.9267, 0.7802], ["Mg", 0.126, 0.695, 0.85], ["Mg", 0.2212, 0.2307, 0.8584], ["O", 0.2394, 0.7281, 0.8907], ["Mg", 0.7017, 0.0571, 0.6077], ["O", 0.1911, 0.834, 0.5012]]}, "definitions": "The barrier for holes is the channel's valence edge less the insulator's, and that for electrons is the insulator's conduction edge less the channel's. By our own rule, the glass's valence edge passes over one filled level for every 20 anions, which in oxides usually puts it 0.2 to 0.7 eV under the highest, and with nitrogen can put it further. Its conduction edge passes over up to as many empty levels that are spread over fewer than ten atoms.", "run_times": ["r²SCAN and HSE06 on the channel's crystal in our DFT code (8 atoms): 322 s on 16 vCPUs (Intel Xeon).", "melt, quench and vibrations of the glass with PET-MAD, 6 runs (132 atoms): 2,167 to 2,276 s each on 4 vCPUs (AMD EPYC).", "r²SCAN relaxation of the glass in our DFT code, 6 runs (132 atoms): 111 to 925 s each on 16 vCPUs (AMD EPYC, Intel Xeon).", "levels of the glass in our DFT code, once with HSE06 and twice with dielectric-dependent PBE0, 6 runs (132 atoms): 323 to 548 s each on 16 vCPUs (AMD EPYC).", "melt and quench of the insulator on the channel with PET-MAD, 10 runs (282 atoms): 915 to 1,533 s each on 16 vCPUs (AMD EPYC, Intel Xeon).", "r²SCAN relaxation of the stack in our DFT code, 10 runs (282 atoms): 214 to 809 s each on 16 vCPUs (AMD EPYC, Intel Xeon)."]}